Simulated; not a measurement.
{"subject": "Segregation of F as an interstitial to the Σ5 (310)[001] symmetric tilt boundary of RhAl (CsCl type)", "series": ["Guests as interstitials at the Σ5 (310)[001] symmetric tilt boundary of RhAl (CsCl type), in which the guest changes", "F as an interstitial at the grain boundaries of RhAl (CsCl type), in which the boundary changes"], "method": "Plane-wave PAW r²SCAN, at a cutoff of 570 eV, with no spin–orbit coupling, zero-point energy or entropy. The periodic cell has 156 sites and one guest for every 0.84 nm² of the boundary, 8.9 Å from its images. Its size is fixed, and its second boundary, whose atoms are held, is 12.7 Å away. The learned potential PET-MAD proposed forms at the boundary from 66 starts. r²SCAN relaxed 6 of those forms, mostly the likeliest to be lowest. The perfect crystal, in a cell of 128 sites, was searched likewise. Throughout, the perfect crystal included, the guest is an added atom. It may prefer another sort of site, which isn't compared here. A guest beside a vacancy wasn't tried, and a large one may lie lower there. Relaxations ran to 0.015 eV/Å, looser than the program's default, on 5 k-points with a Gaussian smearing of 0.25 eV. Each energy is a single point on 27 k-points, at a smearing of 0.15 eV, with a search for lower electronic states, extrapolated to no smearing. In those the program solves a few k-points and interpolates to the rest, which isn't its default, and the search's trials take a coarser mesh. The other cells' meshes are about as dense. The other methods are such single points on r²SCAN's lowest structures, scaled to their own volume of RhAl: PBEsol (510 eV, lengths × 0.9977) and RPBE (510 eV, lengths × 1.0142). Neighbours are an element's atoms up to 1.25 times as far as its nearest. A Bader charge is left out where the program warned that the basins are ill-defined. A segregation energy is a form's energy less that of the guest's lowest form in the perfect crystal, so a negative one means that the boundary binds it. The perfect crystal's lowest form was also relaxed in r²SCAN in a cell of 432 sites. That changes its lowest energy by -0.12 eV in r²SCAN, and the segregation energies count from there. PBEsol and RPBE take r²SCAN's change. Whether the guest would dissolve or precipitate isn't tested.", "known_errors": "In our tests on 6 cases in conducting compounds, twice the area moved the lowest segregation energy by 0.03 eV on average (3% of the mean size, and at most 0.05 eV), and the change in the work of separation by 0.02 eV on average (2% of the mean size, and at most 0.03 eV). Harder searches on other potentials found a form over 0.05 eV lower, in the bulk or at the boundary, in 1 of 20 random cases, and on the faces in 1 of 20. The wider cells were of NiAl, RuAl and TiN, the searches were in those, ZrN and TaN, and neither had a silicide or an antisite. An added guest in a conducting compound has many forms. ", "lab_check": "Too few measurements could be compared to pass or fail our segregation energies in conducting compounds. Against the only one, a loosely measured free energy in NiAl, r²SCAN bound the guest too strongly, by 438% of the measured size.", "clean_boundary": {"method": "r²SCAN", "crystal": "CsCl type", "sigma": 5, "disorientation_deg": 36.87, "energy_J_m2": 1.503, "excess_volume_A": 0.47, "work_of_separation_J_m2": 3.5, "roomiest_hole_radius_A": 2.24, "roomiest_hole_radius_in_the_bulk_A": 1.67, "repeat_in_coincidence_cells": 1, "found_by": "A search of 1,000 trials on interatomic potentials, ranked by the learned PET-MAD, varied the grains' slide, the boundary's number of atoms and its repeat, at the crystal's composition. r²SCAN relaxed the lowest candidates, and this is the lowest of those that ended soundly, or the simplest that ties with it."}, "in_the_perfect_crystal": [{"form": "interstitial", "r²SCAN": {"nearest_site_of_the_clean_cell_A": 1.49, "guest_to_neighbours_A": {"Al": [1.77, 1.77], "Rh": [2.35, 2.35, 2.35, 2.35]}, "guest_Voronoi_volume_A3": 9.7, "largest_move_of_the_host_A": 0.28, "guest_Bader_charge_e": -1.02}}], "at_the_boundary": [{"form": "interstitial, on the plane", "such_places_per_nm2": 3.56, "r²SCAN": {"nearest_site_of_the_clean_cell_A": 1.65, "guest_to_neighbours_A": {"Al": [1.86, 1.87, 1.92]}, "guest_Voronoi_volume_A3": 12.0, "largest_move_of_the_host_A": 0.27, "guest_Bader_charge_e": -1.07, "segregation_energy_eV": -3.09}}, {"form": "interstitial, on the plane", "such_places_per_nm2": 3.56, "r²SCAN": {"nearest_site_of_the_clean_cell_A": 1.69, "guest_to_neighbours_A": {"Al": [1.91, 1.91], "Rh": [2.31, 2.31]}, "guest_Voronoi_volume_A3": 11.5, "largest_move_of_the_host_A": 0.23, "guest_Bader_charge_e": -1.0, "segregation_energy_eV": -2.2}}, {"form": "interstitial, 1.1 Å from the plane", "such_places_per_nm2": 7.13, "r²SCAN": {"nearest_site_of_the_clean_cell_A": 1.7, "guest_to_neighbours_A": {"Al": [1.9, 1.9], "Rh": [2.1, 2.18]}, "guest_Voronoi_volume_A3": 12.1, "largest_move_of_the_host_A": 0.49, "guest_Bader_charge_e": -0.95, "segregation_energy_eV": -1.82}}, {"form": "interstitial, 0.6 Å from the plane", "such_places_per_nm2": 7.13, "r²SCAN": {"nearest_site_of_the_clean_cell_A": 1.38, "guest_to_neighbours_A": {"Al": [1.73], "Rh": [2.38, 2.39, 2.46, 2.47, 2.88, 2.89]}, "guest_Voronoi_volume_A3": 12.1, "largest_move_of_the_host_A": 0.36, "segregation_energy_eV": -1.63}}, {"form": "near a site of Rh, whose atom it has pushed into a hole, 2.7 Å from the plane", "such_places_per_nm2": 7.13, "r²SCAN": {"site_without_the_guest": {"neighbours": "8 Al at a mean 2.61 Å and 5 Rh at a mean 2.98 Å", "Voronoi_volume_A3": 13.9}, "guest_off_that_site_A": 1.08, "guest_to_neighbours_A": {"Al": [1.86, 1.87], "Rh": [2.47, 2.47, 2.69, 3.05]}, "guest_Voronoi_volume_A3": 12.1, "largest_move_of_the_host_but_for_the_pushed_atom_A": 0.35, "guest_Bader_charge_e": -0.99, "segregation_energy_eV": -1.47}}, {"form": "near a site of Rh, whose atom it has pushed into a hole, 3.0 Å from the plane", "such_places_per_nm2": 7.13, "r²SCAN": {"site_without_the_guest": {"neighbours": "8 Al at a mean 2.61 Å and 5 Rh at a mean 2.98 Å", "Voronoi_volume_A3": 13.9}, "guest_off_that_site_A": 1.0, "guest_to_neighbours_A": {"Al": [1.9, 1.9], "Rh": [2.48, 2.5, 2.7]}, "guest_Voronoi_volume_A3": 12.0, "largest_move_of_the_host_but_for_the_pushed_atom_A": 0.32, "guest_Bader_charge_e": -0.99, "segregation_energy_eV": -1.38}}], "lowest_form": {"segregation_energy_eV": {"r²SCAN": -3.09, "PBEsol": -3.04, "RPBE": -2.82}, "agreement": "The methods agree on the sign. In r²SCAN, PBEsol and RPBE the boundary binds the guest. They span 0.27 eV, or 9% of the largest."}, "cohesion": {"method": "The cell is parted at a weak cut, though not the weakest, by 13 Å of vacuum, with a dipole correction, and relaxed. The change in the work of separation is the guest's energy on the faces less that in its lowest form at the boundary (Rice and Wang's measure), so a positive one strengthens it and a negative one embrittles it. This is ideal brittle parting, with no plasticity, and it matters only as far as the guest gathers there. r²SCAN relaxed 3 of the potential's forms on the faces.", "lab_check": "Too few measurements could be compared to pass or fail our changes to cohesion in conducting compounds. r²SCAN had the right sign for 0 of 2 guests that mechanical tests find to strengthen NiAl's boundaries, or for 2 of 2 with the guest left where the cut finds it. No other compound was checked.", "with_the_guest_in_its_lowest_form_on_or_just_under_either_face": {"form": "added, 1.8 Å beyond the outermost plane of a face that ends in Al", "r²SCAN": {"guest_to_neighbours_A": {"Al": [1.67]}, "largest_move_of_the_host_A": 0.18, "guest_Bader_charge_e": -0.91, "change_in_work_function_eV": 0.79, "segregation_energy_eV": -5.32}, "change_in_work_of_separation_eV_per_guest": {"r²SCAN": -2.24, "PBEsol": -2.26, "RPBE": -2.48}, "at_this_coverage": {"r²SCAN": {"J_m2": -0.43, "percent_of_the_clean_work": -12.2}}, "agreement": "The methods agree on the sign. In r²SCAN, PBEsol and RPBE it lowers the work of this parting, which may not be the easiest. They span 0.24 eV, or 10% of the largest."}, "with_the_guest_left_where_that_cut_finds_it": "the same form"}, "structure": {"about": "The lowest form at the boundary, relaxed in r²SCAN, in Å, from the guest outwards. The boundary is normal to z.", "cell": [[8.936, 0.0, 0.0], [0.0, 9.419, 0.0], [0.0, 0.0, 25.427]], "atoms": "F 0.00 0.00 0.00; Al 0.00 1.29 -1.34; Al 0.00 1.27 1.37; Al 0.00 -1.92 0.04; Rh 1.56 -0.70 -2.18; Rh -1.56 -0.70 -2.18; Rh -1.55 -0.72 2.21; Rh 1.56 -0.72 2.21; Rh -1.50 2.96 0.02; Rh 1.50 2.96 0.02; Al -3.00 -1.64 0.02; Al 3.00 -1.64 0.02; Al 2.98 1.19 -1.29; Al -2.98 1.19 -1.29; Al -2.98 1.18 1.32; Al 2.98 1.18 1.32; Al 0.00 0.21 -3.97; Rh -1.51 -3.46 -1.29; Rh 1.51 -3.46 -1.29; Al 0.00 -2.58 -3.05; Al 0.00 0.20 4.00; Rh -1.51 -3.49 1.33; Rh 1.52 -3.48 1.33; Al 0.00 -2.60 3.08; Rh -1.50 2.17 -3.06; Rh 1.50 2.17 -3.06; Rh -1.49 2.16 3.09; Rh 1.50 2.16 3.09; Al 0.00 4.05 -1.93; Al 0.00 4.04 1.97; Rh 4.47 -0.69 -2.08; Al 2.99 0.21 -3.98; Al -2.99 0.21 -3.98; Rh -4.46 -0.71 2.12; Al -2.99 0.20 4.02; Al 3.00 -2.60 -3.07; Al -3.00 -2.60 -3.07; Al 2.99 0.20 4.02; Al -2.99 -2.61 3.10; Al 3.00 -2.61 3.10; Rh -4.47 2.90 0.02; Al 2.99 4.02 -1.93; Al -2.99 4.02 -1.93; Al -2.99 4.01 1.97; Al 2.99 4.01 1.97; Rh -1.49 -1.67 -4.98; Rh 1.49 -1.67 -4.98; Rh -1.48 -1.68 5.01; Rh 1.49 -1.68 5.01; Rh 4.47 -3.48 -1.28; Rh -4.46 -3.49 1.32; Al 0.00 3.07 -4.94; Rh 4.47 2.17 -3.05; Rh -4.47 2.15 3.09; Al 0.00 3.06 4.98; Rh -1.49 1.16 -5.86; Rh 1.49 1.16 -5.86; Rh -1.49 1.15 5.89; Rh 1.49 1.15 5.89; Rh -1.49 -4.50 -4.01; Rh 1.49 -4.50 -4.01; Rh -1.49 -4.51 4.05; Rh 1.49 -4.51 4.05; Al -2.98 3.07 -4.95; Al 2.98 3.07 -4.95; Al -2.98 3.06 4.98; Al 2.98 3.06 4.98; Al 0.00 -3.57 -5.87; Al 0.00 -0.73 -6.84; Rh 4.47 -1.67 -4.97; Al 0.00 -3.58 5.91; Al 0.00 -0.74 6.87; Rh -4.47 -1.68 5.00; Rh -4.47 1.16 -5.86; Rh -4.47 1.15 5.90; Al -2.98 -3.57 -5.87; Al 2.98 -3.57 -5.87; Al -2.98 -0.73 -6.84; Al 2.98 -0.73 -6.84; Rh 4.47 -4.50 -4.02; Al -2.98 -3.58 5.91; Al 2.98 -3.58 5.91; Al -2.98 -0.74 6.87; Al 2.98 -0.74 6.87; Rh -4.47 -4.52 4.06; Al 0.00 2.06 -7.76; Rh -1.49 3.97 -6.85; Rh 1.49 3.97 -6.85; Al 0.00 2.05 7.79; Rh -1.49 3.96 6.89; Rh 1.49 3.96 6.88; Rh -1.49 -2.63 -7.76; Rh 1.49 -2.63 -7.76; Rh -1.49 -2.64 7.79; Rh 1.49 -2.64 7.79; Al -2.98 2.06 -7.76; Al 2.98 2.06 -7.76; Al -2.97 2.05 7.79; Al 2.98 2.05 7.79; Rh -1.49 0.21 -8.68; Rh 1.49 0.21 -8.68; Rh -1.49 0.20 8.72; Rh 1.49 0.20 8.72; Rh -4.47 3.97 -6.85; Rh -4.47 3.96 6.89; Rh -4.47 -2.63 -7.76; Rh -4.47 -2.64 7.79; Rh -4.47 0.21 -8.68; Al 0.00 -1.70 -9.65; Rh -4.47 0.20 8.72; Al 0.00 -1.71 9.68; Al 0.00 -4.51 -8.74; Al 0.00 -4.51 8.77; Rh -1.49 2.96 -9.64; Rh 1.49 2.96 -9.64; Rh -1.49 2.95 9.68; Rh 1.49 2.95 9.68; Al -2.98 -1.70 -9.65; Al 2.98 -1.70 -9.65; Al -2.98 -1.71 9.68; Al -2.98 -4.51 -8.74; Al 2.98 -1.71 9.68; Al 2.98 -4.51 -8.74; Al -2.98 -4.51 8.77; Al 2.98 -4.51 8.77; Al 0.00 1.09 -10.76; Al 0.00 1.09 10.79; Rh -4.47 2.96 -9.64; Rh -4.47 2.95 9.68; Al -2.98 1.09 -10.76; Al 2.98 1.09 -10.76; Al -2.98 1.09 10.79; Al 2.98 1.09 10.79; Rh -1.49 -3.61 -10.63; Rh 1.49 -3.61 -10.63; Rh -1.49 -3.61 10.66; Rh 1.49 -3.61 10.66; Rh -1.49 -0.83 -11.40; Rh 1.49 -0.83 -11.40; Rh -1.49 -0.83 11.44; Rh 1.49 -0.83 11.44; Al 0.00 3.92 -11.39; Rh -4.47 -3.61 -10.63; Al 0.00 3.92 11.43; Rh -4.47 -3.61 10.66; Rh -4.47 -0.83 -11.40; Rh -4.47 -0.83 11.44; Al -2.98 3.92 -11.39; Al 2.98 3.92 -11.39; Al -2.98 3.92 11.43; Al 2.98 3.92 11.43; Al 0.00 -2.65 -12.70; Rh -1.49 2.21 -12.70; Rh 1.49 2.21 -12.70; Al -2.98 -2.65 -12.70; Al 2.98 -2.65 -12.70; Rh -4.47 2.21 -12.70"}, "run_times": ["relaxations with the learned potential PET-MAD, which propose the guest's sites, 3 runs (128 to 156 atoms): 162 to 345 s each on 16 vCPUs (AMD EPYC).", "r²SCAN relaxation, 12 runs (128 to 157 atoms): 92 to 859 s each on 8 vCPUs (AMD EPYC, Intel Xeon).", "r²SCAN single point, with a search for lower electronic states, in the DFT code, 3 runs (128 to 156 atoms): 444 to 1,042 s each on 16 vCPUs (AMD EPYC, Intel Xeon).", "PBEsol stresses of the perfect crystal, for its lattice, in the DFT code (2 atoms): 10 s on 16 vCPUs (AMD EPYC).", "PBEsol single point, with a search for lower electronic states, in the DFT code, 2 runs (128 to 129 atoms): 121 to 157 s each on 16 vCPUs (AMD EPYC).", "RPBE stresses of the perfect crystal, for its lattice, in the DFT code (2 atoms): 8 s on 16 vCPUs (AMD EPYC).", "RPBE single point, with a search for lower electronic states, in the DFT code, 4 runs (128 to 157 atoms): 134 to 535 s each on 16 vCPUs (AMD EPYC, Intel Xeon).", "r²SCAN single point, with a search for lower electronic states, in the DFT code, 9 runs (156 to 157 atoms): 42 to 99 s each on one H200.", "PBEsol single point, with a search for lower electronic states, in the DFT code, 4 runs (156 to 157 atoms): 29 to 49 s each on one H200.", "r²SCAN relaxation, 5 runs (156 to 157 atoms): 362 to 506 s each on 16 vCPUs (AMD EPYC).", "r²SCAN single point, with a search for lower electronic states, in the DFT code, in which at least one calculation stopped for want of memory (156 atoms): 1,462 s on 16 vCPUs (AMD EPYC).", "RPBE single point, with a search for lower electronic states, in the DFT code, 2 runs (156 to 157 atoms): 48 to 59 s each on one H200.", "r²SCAN single point, with a search for lower electronic states, in the DFT code, 4 runs (128 to 433 atoms): 35 to 189 s each on one H100.", "r²SCAN relaxation (433 atoms): 25 s on one H100."]}